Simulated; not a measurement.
{"formula": "La2RhSn4", "space_group": "Amm2", "property": "Mössbauer parameters", "of": {"nucleus": "119Sn"}, "method": {"name": "r²SCAN", "program": "dft", "known_error": "In our tests its isomer shifts missed 27 measured ones by 0.12 mm/s on average, and its splittings were typically a quarter off, and too large for tin(II)."}, "notes": ["The parameters are for atoms at rest. Velocities are for the γ ray of 23.87 keV. The splitting has the sign of eQVzz, for the excited level's tabulated quadrupole moment Q of −132 mb (Stone, IAEA, INDC(NDS)-0833, 2021). A site's number counts its element's sites in the structure's order.", "The isomer shift is against CaSnO₃ or SnO₂, from the density at the nucleus by a straight line that is fitted to the measured shifts of 27 sites. How well it ranks similar crystals hasn't been tested.", "Spin–orbit coupling is left out, which can move the gradients at and beside Sn. In our tests it moved some heavy elements' by next to nothing, and Bi's in Bi₂Se₃ by over half."], "values": {"sites": {"Sn1": {"isomer_shift_mm_per_s": 1.98, "quadrupole_splitting_mm_per_s": -2.17, "Vzz_1e21_V_per_m2": 25.5, "asymmetry": 0.4, "Vzz_axis": "along a"}, "Sn2": {"isomer_shift_mm_per_s": 1.89, "quadrupole_splitting_mm_per_s": -0.74, "Vzz_1e21_V_per_m2": 8.59, "asymmetry": 0.47, "Vzz_axis": "along a"}, "Sn3": {"isomer_shift_mm_per_s": 2.23, "quadrupole_splitting_mm_per_s": 1.45, "Vzz_1e21_V_per_m2": -17.2, "asymmetry": 0.36, "Vzz_axis": "along b"}, "Sn4": {"isomer_shift_mm_per_s": 1.99, "quadrupole_splitting_mm_per_s": -2.32, "Vzz_1e21_V_per_m2": 27.7, "asymmetry": 0.23, "Vzz_axis": "along b"}}, "mean_isomer_shift_mm_per_s": 2.02}, "structure": {"cell": {"a": 4.579, "b": 4.625, "c": 17.911}, "sites": [["La", "2a", 0, 0, 0], ["La", "2b", 0.5, 0, 0.2133], ["Rh", "2a", 0, 0, 0.7951], ["Sn", "2a", 0, 0, 0.366], ["Sn", "2a", 0, 0, 0.6513], ["Sn", "2b", 0.5, 0, 0.5475], ["Sn", "2b", 0.5, 0, 0.8655]], "relaxed_in": "r²SCAN", "starting_structure": "a calculated one, made by putting other elements into a structure from the Materials Project or the Crystallography Open Database and relaxing it with the learned potential PET-OMat"}, "ground_state": {"method": "r²SCAN", "program": "dft", "energy_above_hull_meV_per_atom": 29, "magnetic_order": "none"}, "notes_on_the_results": {"notes": ["By Löwdin's projections, Sn1's valence shell holds 1.40 s and 2.68 p electrons, of which the p orbital along the axis of Vzz holds 0.75 electrons, and the two across it 0.97 each on average; Sn3's valence shell holds 1.45 s and 2.72 p electrons, of which the p orbital along the axis of Vzz holds 1.07 electrons, and the two across it 0.83 each on average; Sn4's valence shell holds 1.40 s and 2.67 p electrons, of which the p orbital along the axis of Vzz holds 0.73 electrons, and the two across it 0.97 each on average. These counts move charge from anions to cations, so they compare only between sites with like neighbours, and to about 0.03 electron. In our tests such counts followed large changes of a gradient, but not always those of about 10%. In a few test crystals an s electron was worth about +3.6 mm/s of shift, and a p electron −0.4.", "The remaining notes are on the crystal's structure and ground state.", "The crystal lies 29 meV per atom above another structure of this formula, one built by analogy in space group Pnma."]}, "run_times": {"this_property": ["r²SCAN single point with electric field gradients, 2 runs (7 atoms): 19 s (1,008 k-points) and 33 s (2,160 k-points) on 16 vCPUs (AMD EPYC).", "r²SCAN single point (7 atoms, 448 k-points): 51 s on 4 vCPUs (AMD EPYC).", "Together these used 17 vCPU-minutes."]}}